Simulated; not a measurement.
{"material": "amorphous SiO₂/largely crystalline HfO₂ with an oxide layer of 75% Sr and 25% In", "family": "dipole layers between amorphous silica and largely crystalline hafnia", "design": {"dopant": "Sr", "codopant": "In", "share": 25}, "added_cations_1e14_per_cm2": {"In": 1.81, "Sr": 5.44}, "method": "Learned potentials made this structure. NEP89 quenched the two films, and PET-MAD relaxed them, and then, with every mass set to 25 u, melted the middle of the stack at 5000 K, held it at 3200 K for 4.5 ps, cooled it to 1400 K in 9 ps and then to 100 K, and relaxed it. r²SCAN at 500 eV (PAW, Γ point, dipole correction) then relaxed it for up to 12 steps, towards 0.12 eV/Å. Atoms tagged 0 stayed where the potentials put them, and those tagged 2 moved as one body. The undoped stacks' and crystalline oxides' values were calculated beforehand in the DFT code, with the same PAW files. A threshold shift is the vacuum step of a blank, which is the same stack with a layer of HfO₂, less this stack's.", "check_against_measurements": "This method missed its check: for six elements, differences between mean shifts were 0.32 V off, where 0.25 was allowed and predicting no change gives 0.44. That supports a large change's direction, and not its size. The other quantities are unchecked. No measured shift was compared for In. Measured with Sr alone, in other stacks: the most negative of five caps of unknown dose (Kirsch et al., Applied Physics Letters, 2008), whose shifts were 0.25 to 0.6 V in size (Sivasubramani et al., VLSI Symposium 2007).", "limits": "There is no silicon channel, gate metal or fixed charge, and the layer was put at the interface by hand. The potentials have no explicit long-range electrostatics. PET-MAD's energies favour large dipoles more than r²SCAN's do, so it probably exaggerates differences between layers. The slab's free faces can set its gap. The melt's height is fixed by an assumed volume for each oxide, which the added thickness mostly repeats.", "note": "This is one small glass. Its step scatters from glass to glass by 0.6 to 1.2 V, depending on the layer, so only the mean of many is a prediction. A state's shares are as the DFT code divides it among the atoms, and another division would give other shares.", "zero_of_the_shifts": "The blank only adds HfO₂ to HfO₂, which should shift nothing, yet its vacuum step lies 0.26 ± 0.05 V from that of the stack with no layer, for an unknown cause. So the zero of these shifts is unsure by about that much, and those from the blank were mostly more negative than the measured ones.", "threshold_shift_of_all_cells_V": {"mean": -1.067, "standard_error": 0.08, "cells": 127, "mean_from_the_stack_with_no_layer": -0.805}, "r2SCAN": {"vacuum_step_hafnia_less_silica_eV": -0.338, "slab_gap_eV": 3.077, "highest_filled_state_shares": {"Si": 0.03, "O": 0.95, "Hf": 0.0, "In": 0.0, "Sr": 0.02}, "lowest_empty_state_shares": {"Si": 0.06, "O": 0.58, "Hf": 0.03, "In": 0.27, "Sr": 0.06}, "threshold_shift_V": -1.579, "largest_force_left_eV_per_angstrom": 0.048, "dopants": {"In": {"effective_coordination_number": 4.33, "oxygen_bond_angstrom": 2.09, "share_of_its_oxygens_on_Si": 0.44, "share_of_its_oxygens_on_Hf": 0.44}, "Sr": {"effective_coordination_number": 5.24, "oxygen_bond_angstrom": 2.517, "share_of_its_oxygens_on_Si": 0.48, "share_of_its_oxygens_on_Hf": 0.48}}, "Si_O_Si_bridges": 44, "oxygens_on_one_Si": 8, "O_O_bonds": 0}, "structure_from_the_learned_potentials": {"cell_angstrom": [10.5, 10.5, 29.0], "elements": "Si Si O O Si O Si O O O O O Si O O O Si O O O O Si O O Si O O O O O Si O O O O O O Si O O Si O O O Si O O O O O O Si O Si O O O Si O Si Si O Si Si Si Si Si O Si O Si O O O O Hf O Hf O O Hf O O Hf Hf Hf O Hf Hf O Hf O O O O O O O O Hf Hf O O O Hf Hf O Hf O O O O O Hf O O Hf Hf O O O Hf O O O O O Hf O O O Hf Hf O O O O Hf Hf Hf O O O O O O O O O In Sr In O Sr O Sr Sr O Sr Sr O", "tags": "11101100101010010100111100111001100011101110011100100000011110100000011022212222111112112111122221212221221222112112221111211121112221221121212111111111111111111", "positions_angstrom": [[0.806, 4.692, 13.93], [9.302, 3.971, 11.564], [9.647, 7.79, 9.924], [8.092, 8.083, 7.761], [0.099, 2.534, 9.109], [0.222, 5.846, 14.893], [3.524, 4.917, 7.786], [3.116, 3.634, 6.842], [1.833, 8.76, 9.899], [4.098, 6.416, 5.295], [4.076, 2.83, 11.346], [0.769, 2.7, 5.866], [0.57, 8.181, 10.793], [2.774, 8.664, 6.265], [2.64, 6.227, 7.428], [7.571, 1.569, 9.765], [5.498, 5.743, 5.927], [10.246, 3.648, 10.271], [1.29, 6.825, 5.339], [4.812, 10.078, 5.859], [4.392, 8.324, 10.154], [4.699, 3.465, 9.986], [10.17, 4.278, 12.847], [3.581, 0.201, 10.844], [6.309, 0.128, 6.053], [5.06, 5.32, 7.433], [4.277, 6.315, 11.924], [2.216, 5.14, 13.269], [3.575, 4.426, 9.326], [6.863, 2.955, 7.496], [2.055, 2.389, 6.822], [5.114, 2.145, 9.121], [4.481, 5.378, 14.533], [10.346, 6.828, 7.68], [1.585, 2.335, 8.38], [8.13, 5.674, 8.774], [0.105, 9.53, 11.636], [7.465, 1.471, 11.378], [5.967, 1.139, 11.899], [6.619, 6.899, 5.871], [10.154, 0.57, 11.498], [10.345, 1.146, 9.968], [6.509, 6.876, 10.555], [3.594, 10.123, 8.294], [2.75, 7.057, 6.034], [8.331, 5.265, 11.292], [6.114, 4.283, 10.155], [8.512, 0.3, 11.81], [6.418, 1.572, 5.294], [9.166, 7.465, 5.439], [8.196, 2.807, 11.952], [3.431, 10.082, 6.687], [10.021, 4.987, 5.928], [7.791, 7.989, 6.154], [2.642, 0.963, 6.324], [6.151, 4.342, 5.32], [6.517, 0.387, 7.638], [3.596, 6.083, 13.413], [3.107, 7.549, 14.011], [3.32, 9.477, 9.781], [4.303, 1.284, 11.829], [9.66, 3.036, 7.849], [7.196, 5.473, 10.127], [9.029, 7.041, 8.6], [10.364, 6.546, 6.069], [6.956, 3.012, 5.863], [6.589, 1.735, 8.523], [8.534, 3.008, 5.466], [9.867, 3.431, 6.274], [0.357, 1.408, 12.651], [5.182, 7.533, 11.34], [7.341, 9.453, 5.6], [6.098, 7.408, 23.7], [8.49, 9.157, 21.693], [3.29, 0.408, 23.648], [5.734, 7.498, 18.24], [5.769, 2.158, 21.889], [9.907, 0.404, 22.178], [6.097, 0.409, 23.7], [3.241, 9.159, 21.691], [0.503, 7.453, 18.3], [9.471, 0.019, 15.94], [4.487, 3.946, 20.019], [3.396, 2.27, 19.516], [0.654, 3.659, 18.554], [7.242, 9.157, 23.278], [3.673, 1.037, 13.307], [8.271, 2.145, 19.295], [4.656, 7.408, 22.174], [9.826, 2.186, 17.791], [3.176, 9.062, 19.556], [1.755, 1.933, 18.289], [7.811, 4.311, 15.666], [5.769, 5.657, 21.888], [3.24, 2.159, 21.691], [0.848, 0.405, 23.704], [3.24, 5.661, 21.691], [4.454, 9.107, 17.942], [8.538, 3.909, 23.652], [8.407, 5.636, 19.584], [1.994, 5.655, 23.278], [6.098, 3.909, 23.702], [0.518, 9.157, 21.89], [4.545, 2.03, 17.878], [7.243, 5.657, 23.279], [1.993, 2.156, 23.278], [9.532, 8.972, 17.907], [7.242, 2.157, 23.279], [0.848, 3.906, 23.706], [3.289, 3.908, 23.647], [7.142, 7.167, 19.613], [4.473, 7.414, 20.048], [8.49, 2.159, 21.694], [8.046, 9.135, 16.288], [7.354, 4.028, 19.125], [3.29, 7.408, 23.65], [9.906, 7.406, 22.179], [4.657, 3.909, 22.174], [4.147, 0.386, 19.991], [9.762, 3.878, 19.996], [6.982, 0.61, 19.712], [3.177, 5.588, 19.56], [0.518, 5.656, 21.892], [1.06, 3.36, 14.872], [2.023, 3.832, 19.962], [9.676, 7.494, 20.078], [0.517, 2.156, 21.894], [5.843, 0.483, 17.977], [6.988, 7.153, 16.69], [4.432, 5.915, 17.915], [0.85, 7.406, 23.703], [1.995, 9.155, 23.278], [9.906, 3.906, 22.179], [2.013, 7.318, 19.655], [8.539, 7.408, 23.653], [8.539, 0.406, 23.651], [7.252, 1.838, 17.507], [8.414, 9.252, 19.634], [4.657, 0.409, 22.176], [0.509, 0.339, 17.37], [5.768, 9.159, 21.888], [9.558, 0.415, 19.95], [8.49, 5.66, 21.694], [8.702, 7.949, 14.738], [0.624, 7.147, 11.965], [9.538, 5.908, 17.896], [1.616, 5.375, 18.051], [7.026, 9.231, 18.156], [1.492, 9.631, 18.658], [8.726, 6.054, 15.815], [4.663, 9.392, 14.423], [1.813, 1.603, 14.132], [5.831, 8.462, 12.471], [2.749, 6.068, 16.097], [1.649, 0.324, 15.714], [0.75, 8.321, 14.294], [8.719, 2.243, 15.462], [6.408, 10.252, 15.923], [8.278, 7.97, 12.269], [5.899, 4.016, 17.06], [1.227, 7.852, 16.577]]}, "structure_after_r2SCAN": {"cell_angstrom": [10.5, 10.5, 29.0], "elements": "Si Si O O Si O Si O O O O O Si O O O Si O O O O Si O O Si O O O O O Si O O O O O O Si O O Si O O O Si O O O O O O Si O Si O O O Si O Si Si O Si Si Si Si Si O Si O Si O O O O Hf O Hf O O Hf O O Hf Hf Hf O Hf Hf O Hf O O O O O O O O Hf Hf O O O Hf Hf O Hf O O O O O Hf O O Hf Hf O O O Hf O O O O O Hf O O O Hf Hf O O O O Hf Hf Hf O O O O O O O O O In Sr In O Sr O Sr Sr O Sr Sr O", "tags": "11101100101010010100111100111001100011101110011100100000011110100000011022212222111112112111122221212221221222112112221111211121112221221121212111111111111111111", "positions_angstrom": [[1.072, 4.649, 13.699], [9.366, 3.968, 11.54], [9.676, 7.81, 9.892], [8.092, 8.083, 7.761], [0.111, 2.529, 9.1], [0.614, 5.853, 14.651], [3.524, 4.917, 7.786], [3.116, 3.634, 6.842], [1.903, 8.756, 9.824], [4.098, 6.416, 5.295], [4.15, 2.808, 11.354], [0.769, 2.7, 5.866], [0.648, 8.146, 10.699], [2.774, 8.664, 6.265], [2.64, 6.227, 7.428], [7.643, 1.582, 9.711], [5.498, 5.743, 5.927], [10.289, 3.659, 10.235], [1.29, 6.825, 5.339], [4.812, 10.078, 5.859], [4.516, 8.383, 10.037], [4.728, 3.478, 9.998], [10.289, 4.203, 12.799], [3.619, 0.2, 10.827], [6.309, 0.128, 6.053], [5.06, 5.32, 7.433], [4.412, 6.244, 11.555], [2.412, 4.994, 12.873], [3.584, 4.405, 9.317], [6.863, 2.955, 7.496], [2.055, 2.389, 6.822], [5.133, 2.149, 9.13], [4.743, 5.128, 14.05], [10.346, 6.828, 7.68], [1.585, 2.335, 8.38], [8.13, 5.674, 8.774], [0.205, 9.486, 11.573], [7.569, 1.452, 11.322], [6.076, 1.101, 11.799], [6.619, 6.899, 5.871], [10.252, 0.528, 11.476], [10.397, 1.139, 9.956], [6.644, 6.942, 10.468], [3.594, 10.123, 8.294], [2.75, 7.057, 6.034], [8.377, 5.244, 11.288], [6.142, 4.299, 10.149], [8.607, 0.271, 11.756], [6.418, 1.572, 5.294], [9.166, 7.465, 5.439], [8.299, 2.77, 11.929], [3.431, 10.082, 6.687], [10.021, 4.987, 5.928], [7.791, 7.989, 6.154], [2.642, 0.963, 6.324], [6.151, 4.342, 5.32], [6.517, 0.387, 7.638], [3.803, 5.917, 13.039], [3.378, 7.363, 13.707], [3.374, 9.483, 9.763], [4.426, 1.251, 11.786], [9.66, 3.036, 7.849], [7.235, 5.475, 10.136], [9.029, 7.041, 8.6], [10.364, 6.546, 6.069], [6.956, 3.012, 5.863], [6.589, 1.735, 8.523], [8.534, 3.008, 5.466], [9.867, 3.431, 6.274], [0.446, 1.349, 12.649], [5.282, 7.567, 11.215], [7.341, 9.453, 5.6], [6.691, 7.348, 23.237], [9.083, 9.097, 21.23], [3.883, 0.347, 23.184], [6.213, 7.431, 17.82], [6.362, 2.098, 21.426], [10.5, 0.344, 21.715], [6.69, 0.348, 23.237], [3.834, 9.099, 21.227], [1.046, 7.371, 17.898], [9.87, 0.014, 15.609], [5.023, 3.864, 19.543], [3.896, 2.202, 19.073], [1.151, 3.594, 18.112], [7.834, 9.097, 22.814], [3.886, 0.972, 13.277], [8.772, 2.105, 18.865], [5.249, 7.348, 21.71], [10.282, 2.183, 17.357], [3.686, 8.994, 19.106], [2.202, 1.833, 17.932], [8.195, 4.263, 15.236], [6.362, 5.597, 21.425], [3.833, 2.099, 21.228], [1.441, 0.344, 23.24], [3.833, 5.601, 21.228], [4.9, 9.01, 17.427], [9.131, 3.849, 23.189], [8.933, 5.578, 19.151], [2.586, 5.595, 22.815], [6.69, 3.849, 23.239], [1.111, 9.096, 21.427], [4.979, 1.956, 17.398], [7.836, 5.597, 22.815], [2.586, 2.095, 22.815], [10.01, 8.861, 17.461], [7.835, 2.097, 22.815], [1.441, 3.846, 23.243], [3.881, 3.847, 23.183], [7.682, 7.108, 19.153], [5.027, 7.373, 19.595], [9.083, 2.099, 21.231], [8.458, 9.125, 15.901], [7.869, 3.981, 18.709], [3.883, 7.348, 23.186], [10.498, 7.345, 21.715], [5.25, 3.849, 21.711], [4.745, 0.315, 19.487], [10.297, 3.826, 19.557], [7.538, 0.539, 19.322], [3.693, 5.511, 19.131], [1.111, 5.596, 21.428], [1.358, 3.359, 14.698], [2.554, 3.769, 19.507], [10.223, 7.428, 19.636], [1.11, 2.096, 21.43], [6.311, 0.434, 17.627], [7.412, 7.096, 16.253], [4.923, 5.839, 17.481], [1.442, 7.345, 23.24], [2.587, 9.094, 22.814], [10.498, 3.845, 21.716], [2.565, 7.25, 19.257], [9.132, 7.348, 23.19], [9.132, 0.346, 23.188], [7.699, 1.786, 17.121], [8.922, 9.172, 19.189], [5.25, 0.349, 21.712], [0.864, 0.273, 17.141], [6.361, 9.098, 21.424], [10.136, 0.342, 19.377], [9.083, 5.6, 21.23], [9.113, 7.93, 14.398], [0.796, 7.059, 11.798], [10.025, 5.854, 17.458], [2.08, 5.344, 17.684], [7.474, 9.174, 17.766], [1.96, 9.541, 18.324], [9.109, 5.998, 15.462], [4.699, 9.335, 14.559], [2.042, 1.555, 14.028], [5.86, 8.457, 12.404], [3.203, 5.905, 15.726], [2.066, 0.177, 15.499], [1.093, 8.274, 14.035], [9.155, 2.22, 14.983], [6.798, 10.202, 15.551], [8.3, 8.074, 12.171], [6.352, 3.915, 16.668], [1.871, 7.803, 16.236]]}, "run_times": ["melt and quench of 2 cells with the learned potential PET-MAD, 64 runs (161 atoms): 3,834 to 8,552 s each on 4 vCPUs (AMD EPYC).", "r²SCAN relaxation, 128 runs (161 atoms): 103 to 1,333 s each on 16 vCPUs (AMD EPYC, Intel Xeon).", "HSE06 single point, 4 runs (161 atoms): 414 to 574 s each on 16 vCPUs (AMD EPYC)."]}